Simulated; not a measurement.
{"formula": "BaWO4", "space_group": "P2_1/m", "property": "elastic stiffness", "method": {"name": "r²SCAN, from the stresses under strains of about 1% with the atoms relaxed, at 0 K", "program": "dft", "known_error": "In our tests of r²SCAN on semiconductors and insulators without moments, the bulk modulus was typically 6% from the measured one (167 crystals), and the shear modulus 4%, mostly too high (57)."}, "notes": ["The constants are the independent ones, in Voigt's notation, with x along a and y in the plane of a and b.", "The first three moduli are a polycrystal's, as Hill's means of Reuss's and Voigt's bounds, and they give the sound speeds and the Debye temperature. The hydrostatic bulk modulus is a single crystal's, in the limit of zero pressure. The minimum conductivity is Cahill's estimate of what vibrations alone would carry in the same solid fully disordered, at high temperature, and isn't the crystal's.", "An elastically stable crystal can still have unstable vibrations.", "The values leave out spin–orbit coupling.", "The remaining notes are on the crystal's structure and ground state.", "The gap in r²SCAN is typically 20 to 30% too narrow, by our tests."], "caution": "Some of these results are doubtful; see the notes after them.", "structure": {"cell": {"a": 4.336, "b": 5.689, "c": 7.541, "beta": 105.26}, "sites": [["Ba", "2e", 0.3186, 0.25, 0.6908], ["W", "2e", 0.1696, 0.25, 0.1836], ["O", "2a", 0, 0, 0], ["O", "2e", 0.5718, 0.25, 0.167], ["O", "4f", 0.1888, 0.0237, 0.3563]], "relaxed_in": "r²SCAN", "starting_structure": "a calculated one from the Materials Project"}, "values": {"bulk_modulus_GPa": 58.3, "shear_modulus_GPa": 38.9, "young_modulus_GPa": 95.4, "poisson_ratio": 0.23, "elastically_stable": true, "elastic_constants_GPa": {"C11": 71.1, "C12": 87.5, "C13": 17.9, "C22": 198, "C23": 34.8, "C33": 93.9, "C44": 37.3, "C55": 38.5, "C66": 87.9, "C15": -5.8, "C25": 7.8, "C35": -0.7, "C46": 5.8}, "density_g_per_cm3": 7.13, "hydrostatic_bulk_modulus_GPa": 45.2, "bulk_modulus_bounds_GPa": [45.2, 71.5], "shear_modulus_bounds_GPa": [30.2, 47.6], "universal_anisotropy_index": 3.5, "bulk_over_shear_modulus": 1.5, "young_moduli_along_x_y_z_GPa": [30.1, 82.4, 87.5], "linear_compressibilities_along_x_y_z_per_TPa": [17.6, -4.45, 8.97], "longitudinal_sound_speed_km_per_s": 3.93, "transverse_sound_speed_km_per_s": 2.34, "mean_sound_speed_km_per_s": 2.59, "debye_temperature_K": 312, "minimum_lattice_thermal_conductivity_W_per_m_K": 0.79}, "measured": ["Measured on BaWO4 (scheelite, I41/a): bulk modulus 52 GPa (300 K, powder x-ray diffraction under pressure).", "Measured on BaWO4 (scheelite, I41/a): bulk modulus 57 GPa (powder x-ray diffraction under pressure).", "Measured on BaWO4 (tetragonal, I41/a): density 6.4 g/cm³."], "ground_state": {"method": "r²SCAN", "program": "dft", "energy_above_hull_meV_per_atom": 85, "magnetic_order": "none"}, "notes_on_the_results": {"notes": ["The crystal is so anisotropic that its polycrystal's moduli are only a rough guide.", "The remaining notes are on the crystal's structure and ground state.", "The crystal lies 85 meV per atom above another structure of this formula, one from the Materials Project in space group I4_1/a."]}, "run_times": {"this_property": ["r²SCAN relaxation in a fixed cell for the elastic constants, 9 runs (12 atoms, 108 k-points): from 6 s (6 steps) to 27 s (5 steps) on 16 vCPUs, summing to 1.9 min."]}}